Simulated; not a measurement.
{"formula": "Sr4Pt3Bi8", "space_group": "P-4m2", "property": "plasma frequency and Fermi velocity", "method": {"name": "r²SCAN+rVV10", "program": "The DFT code and BoltzTraP2 26.3.1", "known_error": "In our tests on 28 metals, its plasma frequencies missed the measured ones by 13% in the median and were mostly too high, most of all in the magnets Fe and FeSn, at 1.7 and 2.6 times the measured."}, "notes": ["BoltzTraP2 interpolated the bands from 15580 irreducible k-points. The sums over the Fermi surface are at 300 K, without spin–orbit coupling. The plasma frequency is Drude's, unscreened. All electrons are taken to have one mean free path λ, which isn't calculated. Correlations that make electrons heavier are left out."], "structure": {"cell": {"a": 4.695, "c": 20.287}, "sites": [["Sr", "2g", 0, 0.5, 0.1198], ["Sr", "2g", 0, 0.5, 0.6176], ["Pt", "1a", 0, 0, 0], ["Pt", "1b", 0.5, 0.5, 0], ["Pt", "1c", 0.5, 0.5, 0.5], ["Bi", "2e", 0, 0, 0.2493], ["Bi", "2f", 0.5, 0.5, 0.2501], ["Bi", "2g", 0, 0.5, 0.4353], ["Bi", "2g", 0, 0.5, 0.9272]], "relaxed_in": "r²SCAN+rVV10", "starting_structure": "a calculated one from the Alexandria database"}, "values": {"plasma_frequency_eV": 4.78, "rms_fermi_velocity_1e5_m_per_s": 6.98, "resistivity_times_mean_free_path_1e-16_ohm_m2": 17.4, "lowest_plasma_frequency_eV": 1.23, "highest_plasma_frequency_eV": 5.79, "resistivity_times_mean_free_path_along_best_axis_1e-16_ohm_m2": 12.1, "resistivity_times_mean_free_path_along_worst_axis_1e-16_ohm_m2": 133}, "ground_state": {"method": "r²SCAN+rVV10", "program": "dft", "energy_above_hull_meV_per_atom": 82, "magnetic_order": "none"}, "notes_on_the_results": {"notes": ["The plasma frequency is 5.79 eV in the ab plane and 1.23 along c, with a root mean square of 4.78. On their own k-mesh, these sums have 0.54 states per eV and atom at the Fermi level.", "The resistivity times λ is 12.1 × 10⁻¹⁶ Ω m² in the ab plane and 133 along c, with a harmonic mean of 17.4."]}, "run_times": {"this_property": ["r²SCAN+rVV10 single point with band energies, 34 runs (15 atoms, 98 k-points): from 15 s (bands at 30 k-points) to 7.0 min (bands at 1,113 k-points) on 16 vCPUs, summing to 2.0 h.", "BoltzTraP2, band interpolation and Boltzmann transport, 6 runs (15 atoms): from 5 s (10 bands, 63 irreducible k-points) to 40 s (11 bands, 2,100 irreducible k-points) on 4 vCPUs (AMD EPYC), summing to 80 s.", "BoltzTraP2, band interpolation and Boltzmann transport, 2 runs (15 atoms, 11 bands): 2.8 min (5,740 irreducible k-points) and 19 min (15,580 irreducible k-points) on 32 vCPUs (AMD EPYC).", "Together these used 44 vCPU-hours."]}}